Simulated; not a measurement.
{"formula": "SrGeS3", "space_group": "C2/m", "property": "surface energy and band edges", "of": {"face": "(0 0 1)", "termination": "SrS3, with 2 Ge at 1.12 Å beneath it as cut"}, "method": {"name": "r²SCAN+rVV10 on a slab, with HSE06 for the band edges that are marked so", "program": "dft", "known_error": "In our tests on ten faces, ionisation energies were on average 0.4 eV off in HSE06 and 0.8 in r²SCAN, and up to 1.1 and 1.7 too low (MgO), and seven faces' affinities 0.3 and 0.4 eV off on average, and up to 0.9 and 1.2; the surface energy is untested."}, "notes": ["The cut breaks 11.4 Sr–S (3.09 to 3.26 Å) bonds per nm², for the two new faces together.", "The slab is bare and stoichiometric. A learned potential (PET-OMat) chose its cut and starting positions, from which r²SCAN+rVV10 relaxed it, with its middle held. A reconstruction may have been missed.", "The remaining notes are on the crystal's structure and ground state.", "The gap in r²SCAN+rVV10 is typically 20 to 30% too narrow, by our tests."], "structure": {"cell": {"a": 11.668, "b": 9.028, "c": 4.565, "beta": 91.8}, "sites": [["Sr", "4i", 0.2101, 0, 0.7528], ["Ge", "4g", 0, 0.3251, 0], ["S", "4i", 0.398, 0, 0.2403], ["S", "8j", 0.1315, 0.2057, 0.2456]], "relaxed_in": "r²SCAN+rVV10", "starting_structure": "a calculated one from the Alexandria database", "slab": {"atoms": 50, "thickness_A": 22.8, "surface_cell": {"a": 7.38, "b": 7.38, "gamma": 104.5}}}, "values": {"surface_energy_J_per_m2": 0.38, "ionisation_energy_eV": 5.27, "electron_affinity_eV": 2.99, "ionisation_energy_hse06_eV": 5.66, "electron_affinity_hse06_eV": 2.67, "gap_at_face_eV": 2.28, "tensile_surface_stress_averaged_over_directions_N_per_m": 0.4, "outer_atoms_move_out_from_slab_middle_A": {"S": 0.09, "Sr": -0.24}}, "ground_state": {"method": "r²SCAN+rVV10", "program": "dft", "energy_above_hull_meV_per_atom": 37, "magnetic_order": "none"}, "run_times": {"this_property": ["The learned potential PET-OMat, first guess at the structure, which DFT may not use (10 atoms): 9 s on 4 vCPUs (AMD EPYC).", "The learned potential PET-OMat, screening and relaxations of candidate slabs, 3 runs (at most 128 atoms): from 63 s (1 face) to 4.4 min (13 faces) on 16 vCPUs, summing to 6.5 min.", "r²SCAN+rVV10 relaxation in a fixed cell, 6 runs (cell with vacuum): from 17 s (30 atoms, 9 k-points, 5 steps) to 28 s (50 atoms, 6 k-points, 6 steps) on 16 vCPUs (AMD EPYC), summing to 2.2 min.", "r²SCAN+rVV10 single point, 7 runs (cell with vacuum): from 8 s (30 atoms, 4 k-points) to 20 s (50 atoms, 9 k-points) on 16 vCPUs (AMD EPYC), summing to 98 s.", "r²SCAN+rVV10 single point, 5 runs: from 8 s (10 atoms, 54 k-points) to 33 s (30 atoms, 6 k-points, cell with vacuum) on 4 vCPUs, summing to 81 s.", "r²SCAN+rVV10 single point with band energies, 3 runs (cell with vacuum): from 30 s (50 atoms, 9 k-points, bands at 13 k-points) to 38 s (50 atoms, 9 k-points, bands at 20 k-points) on 16 vCPUs (AMD EPYC), summing to 1.7 min.", "r²SCAN+rVV10 single point with band energies, 2 runs (10 atoms, bands at 1 k-point): 6 s (36 k-points) and 12 s (45 k-points) on 4 vCPUs (AMD EPYC).", "HSE06 single point with band energies (10 atoms, 45 k-points, bands at 6 k-points): 17 s on 16 vCPUs (Intel Xeon).", "HSE06 single point, 3 runs (30 atoms, cell with vacuum): from 25 s to 37 s (both of those: 4 k-points) on 16 vCPUs (AMD EPYC), summing to 98 s.", "Together these used 3.8 vCPU-hours.", "These runs were for 3 cuts of its faces together."]}}